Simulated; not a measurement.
{"property": "binding energies and charge levels of a defect pair", "host": "monoclinic HfO₂", "formula": "HfO2", "space_group": "P2_1/c", "defect": "N on a site of O next to an interstitial Cu", "symbol": "N_O–Cu_i", "method": "The defects' values and the gaps are calculated by DFT, and not measured. The main ones are the hybrid HSE06's, with PBE0's and r²SCAN's beside them where those were obtained. The program is the DFT code, a plane-wave PAW code, at 420 eV, with one mean-value k-point in each supercell. In every functional the cell is held at r²SCAN's lattice, and the host's sites and the distances between them are r²SCAN's. At each charge r²SCAN relaxed many starts in the small cell (sites, bonds made or broken, spins and random moves), and the best of those in the main cell. HSE06 then relaxed the best few at the charges that might be stable, with further starts where a carrier might settle on one atom. PBE0, whose gap is wider, relaxed HSE06's lowest states again. Charged cells have Kumagai and Oba's correction (Phys. Rev. B 89, 195205), by our own code, with the static permittivity. Band edges are the perfect crystal's in the same functional, a hybrid's from a coarse mesh plus r²SCAN's change to a fine one, and they aren't shifted to the measured gap. As a check of the size, r²SCAN's lowest structures were relaxed again in the large cell. There is no spin–orbit coupling, dispersion term or vibrational energy. Each run's spin is collinear and fixed. Open shells with no net spin were tried only on dangling bonds in a covalent crystal, or where some moments had turned over by themselves. Holes on separate anions were mostly tried only with parallel spins, so their net spin is undecided.", "known_error": "Against 60 measured levels of pairs, most of them in Si and none a deep one in an oxide, this method's HSE06 missed by 0.09 eV on average and by at most 0.42, so close levels or spins may be in the wrong order, and 14 of the 60 came out metastable or at or beyond a band's edge. Against 18 measured binding energies HSE06 missed by 0.21 eV on average and by at most 0.74, nearly always binding too strongly. Other functionals' values weren't checked against measurements. Levels in wide-gap oxides and nitrides are probably less sure, since they move with the share of exact exchange. The large cell moved about 95% of r²SCAN's levels and bindings by 0.09 eV or less, though it tends to move a layered host's further. Searching 61 defects again, with three times the random moves, found a lower state in HSE06 for 5 of them, by 0.2 to 0.5 eV, and at 7 of 183 stable charges.", "definitions": "The two parts are nearest neighbours of their kinds of site, and an interstitial lies beside its partner or on an atom beside it. A binding energy is the separate parts' energy less the pair's, so it's positive where they attract. At a fixed charge the parts share it in the cheapest way that their counted states allow, which may leave a hole (h⁺) or an electron (e⁻) to the crystal. At a given Fermi level each has its own stable charge, and electrons come and go at that level. A neutral defect is the lowest of its neutral state and its charged ones with their carriers given to the crystal, at the band's edge or self-trapped. Each charge has the lowest sites, shape and spin that were found for it, so a level may join states on unlike sites. Levels are thermodynamic. Stable charges, structures and unlabelled values are HSE06's. A level at or just beyond an edge is of a localised state, and may lie inside the real gap, above all where HSE06's is too narrow. Another functional's values are for the same charges, from its own valence band, and may lie outside its own gap. They're left out where no such state was obtained in it, or its lowest isn't counted. A state isn't counted if a carrier has over 30% of its weight spread on the far half of the atoms, so shallow, hydrogen-like levels are missing, and such a donor or acceptor shows as charged across the gap. Nor is one in which the host breaks down at an extreme charge, by joining its anions with more holes than the parts bring or by further atoms leaving their sites, though most that have a milder charge's shape do count, as do most pairs with v_O at +2. Such states weren't searched in full. A state's energy is its cell's less the perfect cell's, with its electrons exchanged at the valence band's top and no reservoir for its atoms. Its nearest atoms are in Å from its middle. An atom's moment is the spin in its share of the cell, which can be a neighbour's dangling bond's. A small v is a vacancy.", "notes_with_values_in_HSE06_unless_they_name_another_method": ["Some of these results are doubtful; see the notes after them."], "band_gap_eV": {"HSE06": 5.69, "PBE0": 6.45, "r2SCAN": 4.59}, "binding_energies": {"at_fixed_charge": [{"reaction": "N_O(+4) + Cu_i(+2) → N_O–Cu_i(+6)", "binding_eV": {"HSE06": -1.53, "PBE0": -1.54, "r2SCAN": -1.39, "r2SCAN_in_the_large_cell": -1.39}}, {"reaction": "N_O(+3) + Cu_i(+2) → N_O–Cu_i(+5)", "binding_eV": {"HSE06": -1.01, "PBE0": -1.01, "r2SCAN": -0.96, "r2SCAN_in_the_large_cell": -0.94}}, {"reaction": "N_O(+2) + Cu_i(+2) → N_O–Cu_i(+4)", "binding_eV": {"HSE06": -0.67, "PBE0": -0.67, "r2SCAN": -0.34, "r2SCAN_in_the_large_cell": -0.33}}, {"reaction": "N_O(0) + Cu_i(+2) → N_O–Cu_i(+2)", "binding_eV": {"HSE06": 0.65, "PBE0": 0.63, "r2SCAN": 0.98, "r2SCAN_in_the_large_cell": 0.99}}, {"reaction": "N_O(-1) + Cu_i(+2) → N_O–Cu_i(+1)", "binding_eV": {"HSE06": 0.63, "PBE0": 0.63, "r2SCAN": 0.68, "r2SCAN_in_the_large_cell": 0.68}}, {"reaction": "N_O(-1) + Cu_i(+1) → N_O–Cu_i(0)", "binding_eV": {"HSE06": 0.83, "PBE0": 0.83, "r2SCAN": 0.84, "r2SCAN_in_the_large_cell": 0.85}}, {"reaction": "N_O(-1) + Cu_i(-1) → N_O–Cu_i(-2)", "binding_eV": {"HSE06": 0.11, "PBE0": 0.11, "r2SCAN": 0.15, "r2SCAN_in_the_large_cell": 0.11}}], "by_fermi_level_in_HSE06": [{"fermi_level": "the host's own trapped hole's", "reaction": "N_O(+6) + Cu_i(+3) + 3 e⁻ → N_O–Cu_i(+6)", "binding_eV": {"HSE06": -2.55}}, {"fermi_level": "mid-gap", "reaction": "N_O(-1) + Cu_i(+1) → N_O–Cu_i(0)", "binding_eV": {"HSE06": 0.83}}, {"fermi_level": "the conduction band's bottom", "reaction": "N_O(-1) + Cu_i(-1) → N_O–Cu_i(-2)", "binding_eV": {"HSE06": 0.11}}], "between_neutral_defects_in_HSE06": {"binding_eV": {"HSE06": 4.25}, "with_their_carriers_in_the_crystal": []}}, "stable_charges_in_HSE06": [6, 5, 4, 2, 1, 0, -2], "charge_transition_levels": [{"transition": "(+6/+5)", "above_valence_band_eV": {"HSE06": 0.79, "PBE0": 1.17, "r2SCAN": 0.08, "r2SCAN_in_the_large_cell": 0.06}, "below_conduction_band_in_HSE06_eV": 4.9}, {"transition": "(+5/+4)", "above_valence_band_eV": {"HSE06": 0.87, "PBE0": 1.24, "r2SCAN": -0.27, "r2SCAN_in_the_large_cell": -0.28}, "below_conduction_band_in_HSE06_eV": 4.82}, {"transition": "(+4/+2)", "above_valence_band_eV": {"HSE06": 1.12, "PBE0": 1.51, "r2SCAN": 0.29, "r2SCAN_in_the_large_cell": 0.3}, "below_conduction_band_in_HSE06_eV": 4.56}, {"transition": "(+2/+1)", "above_valence_band_eV": {"HSE06": 1.6, "PBE0": 1.98, "r2SCAN": 1.2, "r2SCAN_in_the_large_cell": 1.21}, "below_conduction_band_in_HSE06_eV": 4.09}, {"transition": "(+1/0)", "above_valence_band_eV": {"HSE06": 2.2, "PBE0": 2.59, "r2SCAN": 1.51, "r2SCAN_in_the_large_cell": 1.52}, "below_conduction_band_in_HSE06_eV": 3.48}, {"transition": "(0/-2)", "above_valence_band_eV": {"HSE06": 5.21, "PBE0": 5.61, "r2SCAN": 4.37, "r2SCAN_in_the_large_cell": 4.38}, "below_conduction_band_in_HSE06_eV": 0.47}], "levels_of_metastable_charges_between": [{"transition": "(+4/+3)", "above_valence_band_eV": {"HSE06": 1.24, "r2SCAN": 0.16}, "below_conduction_band_in_HSE06_eV": 4.45}, {"transition": "(+3/+2)", "above_valence_band_eV": {"HSE06": 1.01, "r2SCAN": 0.41}, "below_conduction_band_in_HSE06_eV": 4.68}, {"transition": "(0/-1)", "above_valence_band_eV": {"HSE06": 5.49, "r2SCAN": 4.66}, "below_conduction_band_in_HSE06_eV": 0.19}, {"transition": "(-1/-2)", "above_valence_band_eV": {"HSE06": 4.93, "r2SCAN": 4.07}, "below_conduction_band_in_HSE06_eV": 0.75}], "parts_alone": {"N_O": {"stable_charges_in_HSE06": [6, 5, 4, 2, -1], "charge_transition_levels": [{"transition": "(+6/+5)", "above_valence_band_eV": {"HSE06": 0.22, "PBE0": 0.6, "r2SCAN": -0.72, "r2SCAN_in_the_large_cell": -0.7}, "below_conduction_band_in_HSE06_eV": 5.47}, {"transition": "(+5/+4)", "above_valence_band_eV": {"HSE06": 0.53, "PBE0": 0.91, "r2SCAN": -0.15, "r2SCAN_in_the_large_cell": -0.15}, "below_conduction_band_in_HSE06_eV": 5.15}, {"transition": "(+4/+2)", "above_valence_band_eV": {"HSE06": 1.26, "PBE0": 1.64, "r2SCAN": 0.43, "r2SCAN_in_the_large_cell": 0.42}, "below_conduction_band_in_HSE06_eV": 4.43}, {"transition": "(+2/-1)", "above_valence_band_eV": {"HSE06": 1.71, "PBE0": 2.1, "r2SCAN": 0.93, "r2SCAN_in_the_large_cell": 0.94}, "below_conduction_band_in_HSE06_eV": 3.97}], "levels_of_metastable_charges_between": [{"transition": "(+4/+3)", "above_valence_band_eV": {"HSE06": 1.31, "PBE0": 1.7, "r2SCAN": 0.51, "r2SCAN_in_the_large_cell": 0.51}, "below_conduction_band_in_HSE06_eV": 4.37}, {"transition": "(+3/+2)", "above_valence_band_eV": {"HSE06": 1.21, "PBE0": 1.58, "r2SCAN": 0.35, "r2SCAN_in_the_large_cell": 0.33}, "below_conduction_band_in_HSE06_eV": 4.48}, {"transition": "(+2/+1)", "above_valence_band_eV": {"HSE06": 1.81, "PBE0": 2.2, "r2SCAN": 1.09, "r2SCAN_in_the_large_cell": 1.09}, "below_conduction_band_in_HSE06_eV": 3.87}, {"transition": "(+1/0)", "above_valence_band_eV": {"HSE06": 1.75, "PBE0": 2.12, "r2SCAN": 0.8, "r2SCAN_in_the_large_cell": 0.82}, "below_conduction_band_in_HSE06_eV": 3.94}, {"transition": "(0/-1)", "above_valence_band_eV": {"HSE06": 1.58, "PBE0": 1.98, "r2SCAN": 0.89, "r2SCAN_in_the_large_cell": 0.9}, "below_conduction_band_in_HSE06_eV": 4.11}]}, "Cu_i": {"stable_charges_in_HSE06": [3, 2, 1, -1], "charge_transition_levels": [{"transition": "(+3/+2)", "above_valence_band_eV": {"HSE06": 0.58, "PBE0": 0.96, "r2SCAN": 0.31, "r2SCAN_in_the_large_cell": 0.33}, "below_conduction_band_in_HSE06_eV": 5.1}, {"transition": "(+2/+1)", "above_valence_band_eV": {"HSE06": 2.4, "PBE0": 2.79, "r2SCAN": 1.68, "r2SCAN_in_the_large_cell": 1.69}, "below_conduction_band_in_HSE06_eV": 3.28}, {"transition": "(+1/-1)", "above_valence_band_eV": {"HSE06": 4.85, "PBE0": 5.25, "r2SCAN": 4.02, "r2SCAN_in_the_large_cell": 4.01}, "below_conduction_band_in_HSE06_eV": 0.84}], "levels_of_metastable_charges_between": [{"transition": "(+1/0)", "above_valence_band_eV": {"HSE06": 5.0, "PBE0": 5.4, "r2SCAN": 4.15, "r2SCAN_in_the_large_cell": 4.14}, "below_conduction_band_in_HSE06_eV": 0.69}, {"transition": "(0/-1)", "above_valence_band_eV": {"HSE06": 4.71, "PBE0": 5.1, "r2SCAN": 3.88, "r2SCAN_in_the_large_cell": 3.87}, "below_conduction_band_in_HSE06_eV": 0.98}]}}, "states": [{"method": "HSE06", "charge": 6, "stable_for_fermi_levels_eV": [0.0, 0.79], "net_spin_μB": 2, "structure": "One O lies between the sites, with 1 N at 1.34 Å, 2 Hf at 2.24 to 2.30 Å and 6 O at 2.24 to 2.83 Å. One Cu lies between the sites, with 4 O at 1.90 to 1.92 Å and 2 Hf at 2.55 to 2.57 Å. One N lies between the sites, with 2 O at 1.33 to 1.34 Å and 3 Hf at 2.36 to 2.72 Å. A 3-fold site of O is empty, 1.01 Å from the O, 4.60 Å from the Cu and 2.33 Å from the N. A 3-fold site of O is empty, 1.94 Å from the O, 3.49 Å from the Cu and 1.03 Å from the N. The two empty sites are 2.79 Å apart. Its largest moments, in μB, are 0.64 on Cu, 0.53 on N, 0.18 on O and 0.18 on O.", "energy_eV": {"HSE06": -6445.002}, "of_which_Kumagai_Oba_correction_eV": 4.002, "nearest_atoms": ["O -0.04 1.12 0.55", "Cu -0.11 -3.24 -0.25", "N -0.13 0.99 -0.78", "O -0.30 2.15 -1.43", "O -0.11 -4.08 1.45", "O 0.36 -4.92 -1.03", "O -0.13 -2.37 -1.97", "O -0.57 -1.52 0.48", "Hf -1.58 -0.95 -1.37", "Hf -1.97 2.15 1.26", "Hf 1.27 -0.67 0.87", "O 2.01 0.55 2.41", "Hf 1.85 1.69 -1.86", "Hf 0.71 1.74 3.58", "O 2.59 0.53 -0.23", "O -1.03 2.63 3.06", "O -2.52 0.60 -0.15", "O 2.15 -2.09 -0.37", "O 0.76 0.92 -3.46", "Hf 1.77 -3.57 -1.95", "Hf -2.05 -3.12 1.44", "O -0.46 0.15 4.08", "O -0.76 3.72 0.66", "O -2.47 -4.56 -0.10", "O -2.03 0.49 -2.77", "O 1.71 3.19 2.27"], "next_state_found": {"method": "HSE06", "higher_by_eV": {"HSE06": 0.01}, "net_spin_μB": 0, "structure": "One O lies between the sites, with 1 N at 1.34 Å, 2 Hf at 2.24 to 2.30 Å and 6 O at 2.24 to 2.83 Å. One Cu lies between the sites, with 4 O at 1.90 to 1.93 Å and 2 Hf at 2.55 to 2.57 Å. One N lies between the sites, with 2 O at 1.33 to 1.34 Å and 3 Hf at 2.36 to 2.72 Å. A 3-fold site of O is empty, 1.01 Å from the O, 4.60 Å from the Cu and 2.33 Å from the N. A 3-fold site of O is empty, 1.94 Å from the O, 3.50 Å from the Cu and 1.03 Å from the N. The two empty sites are 2.79 Å apart. Its largest moments, in μB, are -0.64 on Cu, 0.53 on N, 0.18 on O and 0.17 on O. With opposed moments it may be a broken-symmetry stand-in, in which case the true spin state and the gaps to other spins may differ."}}, {"method": "HSE06", "charge": 5, "stable_for_fermi_levels_eV": [0.79, 0.87], "net_spin_μB": 1, "structure": "One Cu lies between the sites, with 4 O at 1.89 to 1.92 Å and 2 Hf at 2.53 to 2.57 Å. One N lies 0.98 Å from a 3-fold site of O, with 2 O at 1.44 to 1.45 Å and 3 Hf at 2.09 to 2.80 Å. Those two atoms are 4.16 Å apart. Of the host's other atoms, these have drawn apart: Hf–O from 2.04 to 2.70 Å. Its largest moments, in μB, are 0.64 on Cu.", "energy_eV": {"HSE06": -6444.213}, "of_which_Kumagai_Oba_correction_eV": 2.842, "nearest_atoms": ["Cu -0.13 -1.91 0.81", "N 0.13 1.91 -0.81", "O 0.48 1.89 -2.21", "O -0.24 3.31 -0.73", "O -0.60 -0.22 1.51", "O -0.14 -2.77 2.52", "O 0.32 -3.61 0.05", "O -0.15 -1.09 -0.93", "Hf 1.86 3.07 -0.64", "Hf -1.58 0.37 -0.34", "O -2.19 1.80 -1.73", "O 2.13 -0.78 0.70", "Hf 1.75 -2.27 -0.85", "Hf -2.07 -1.81 2.49", "O -2.50 -3.27 0.97", "Hf -1.06 3.32 -2.92"], "next_state_found": {"method": "HSE06", "higher_by_eV": {"HSE06": 0.22}, "net_spin_μB": 1, "structure": "One Cu lies between the sites, with 4 O at 1.90 to 1.91 Å and 2 Hf at 2.54 to 2.56 Å. One N lies between the sites, with 1 O at 1.25 Å and 2 Hf at 2.34 to 2.35 Å. A 3-fold site of O is empty, 3.51 Å from the Cu and 1.03 Å from the N. Those two atoms are 3.80 Å apart. Its largest moments, in μB, are 1.24 on N, -0.64 on Cu and 0.49 on O. With opposed moments it may be a broken-symmetry stand-in, in which case the true spin state and the gaps to other spins may differ."}}, {"method": "HSE06", "charge": 4, "stable_for_fermi_levels_eV": [0.87, 1.12], "net_spin_μB": 0, "structure": "One Cu lies between the sites, with 4 O at 1.90 to 1.91 Å and 2 Hf at 2.54 to 2.55 Å. One N lies 0.87 Å from a 3-fold site of O, with 1 O at 1.38 Å and 2 Hf at 2.16 to 2.23 Å. Those two atoms are 3.83 Å apart. Its largest moments, in μB, are 0.77 on N, -0.64 on Cu and 0.12 on O. With opposed moments it may be a broken-symmetry stand-in, in which case the true spin state and the gaps to other spins may differ.", "energy_eV": {"HSE06": -6443.348}, "of_which_Kumagai_Oba_correction_eV": 1.993, "nearest_atoms": ["Cu -0.22 -1.71 0.84", "N 0.22 1.71 -0.84", "O 0.39 2.13 -2.14", "O -0.26 -0.94 -0.89", "O -0.67 0.01 1.53", "O -0.22 -2.54 2.56", "O 0.25 -3.39 0.06", "Hf 1.57 3.38 -0.64", "Hf -1.64 0.61 -0.31", "Hf 1.67 -2.02 -0.83", "Hf -2.13 -1.55 2.53", "O 2.05 -0.51 0.71", "O -2.21 2.09 -1.66", "O -0.25 4.26 -0.96", "O -2.57 -3.02 1.00", "O 2.94 2.09 -1.69", "O 2.44 2.17 0.94", "Hf 1.02 -4.17 1.94"], "next_state_found": {"method": "HSE06", "higher_by_eV": {"HSE06": 0.0}, "net_spin_μB": 2, "structure": "One Cu lies between the sites, with 4 O at 1.90 to 1.91 Å and 2 Hf at 2.54 to 2.56 Å. One N lies 0.87 Å from a 3-fold site of O, with 1 O at 1.38 Å and 2 Hf at 2.16 to 2.23 Å. Those two atoms are 3.83 Å apart. Its largest moments, in μB, are 0.77 on N, 0.64 on Cu, 0.12 on O and 0.12 on O."}}, {"method": "HSE06", "charge": 3, "stable_for_fermi_levels_eV": null, "net_spin_μB": 1, "structure": "One N lies on a 3-fold site of O, with 1 Cu at 1.80 Å, 3 Hf at 2.21 to 2.46 Å and 6 O at 2.53 to 2.71 Å. One Cu lies between the sites, with 1 N at 1.80 Å, 3 O at 1.81 to 1.84 Å and 2 Hf at 2.58 to 2.60 Å. Those two atoms are 1.80 Å apart. Its largest moments, in μB, are 0.88 on N.", "energy_eV": {"HSE06": -6442.11}, "of_which_Kumagai_Oba_correction_eV": 1.252}, {"method": "HSE06", "charge": 2, "stable_for_fermi_levels_eV": [1.12, 1.6], "net_spin_μB": 0, "structure": "One Cu lies between the sites, with 1 N at 1.82 Å, 3 O at 1.83 to 1.88 Å and 2 Hf at 2.56 to 2.57 Å. One N lies on a 3-fold site of O, with 1 Cu at 1.82 Å, 3 Hf at 2.15 to 2.19 Å and 4 O at 2.57 to 2.65 Å. Those two atoms are 1.82 Å apart.", "energy_eV": {"HSE06": -6441.102}, "of_which_Kumagai_Oba_correction_eV": 0.65, "nearest_atoms": ["Cu -0.25 0.79 0.39", "N 0.25 -0.79 -0.39", "O -0.24 1.59 -1.25", "O -0.24 0.00 2.05", "O -0.73 2.42 1.20", "Hf 1.70 0.55 -1.25", "Hf -1.50 -2.03 -0.67", "Hf 1.04 -1.63 1.47", "Hf -2.17 1.03 2.07", "O 2.66 -0.47 0.47", "O -2.59 -0.43 0.55", "O -0.72 -2.66 1.22", "O 2.10 2.03 0.27", "O 0.76 -0.04 -3.05", "O -0.27 -3.46 -1.40", "O -2.13 -0.54 -2.08", "Hf -1.53 3.25 -0.68"], "next_state_found": {"method": "HSE06", "higher_by_eV": {"HSE06": 0.29}, "net_spin_μB": 2, "structure": "One Cu lies between the sites, with 1 N at 1.89 Å, 3 O at 1.93 to 1.94 Å and 2 Hf at 2.55 to 2.56 Å. One N lies on a 3-fold site of O, with 1 Cu at 1.89 Å, 3 Hf at 2.15 to 2.40 Å and 4 O at 2.52 to 2.71 Å. Those two atoms are 1.89 Å apart. Its largest moments, in μB, are 0.91 on N, 0.60 on Cu, 0.13 on O and 0.10 on O."}}, {"method": "HSE06", "charge": 1, "stable_for_fermi_levels_eV": [1.6, 2.2], "net_spin_μB": 1, "structure": "One Cu lies between the sites, with 1 N at 1.90 Å, 3 O at 1.93 to 1.95 Å and 2 Hf at 2.52 to 2.54 Å. One N lies on a 3-fold site of O, with 1 Cu at 1.90 Å, 3 Hf at 2.09 to 2.14 Å and 2 O at 2.58 to 2.65 Å. Those two atoms are 1.90 Å apart. Its largest moments, in μB, are 0.57 on Cu, 0.14 on N, 0.10 on O and 0.10 on O.", "energy_eV": {"HSE06": -6439.504}, "of_which_Kumagai_Oba_correction_eV": 0.232, "nearest_atoms": ["Cu 0.28 -0.81 -0.40", "N -0.28 0.81 0.40", "O 0.76 -2.49 -1.24", "O 0.26 -1.70 1.32", "O 0.27 -0.02 -2.18", "Hf 1.45 1.96 0.65", "Hf -1.63 -0.58 1.22", "Hf -1.01 1.56 -1.47", "Hf 2.15 -1.08 -2.11", "O -2.67 0.42 -0.51", "O 2.59 0.38 -0.58", "O 0.73 2.61 -1.25", "O -2.07 -2.08 -0.29", "O -0.75 -0.02 3.06", "O 0.31 3.48 1.37", "O 2.14 0.48 2.06", "Hf 1.53 -3.27 0.66", "O -2.07 3.09 -0.32"], "next_state_found": {"method": "HSE06", "higher_by_eV": {"HSE06": 0.07}, "net_spin_μB": 1, "structure": "One N lies on a 4-fold site of O, with 4 Hf at 2.13 to 2.22 Å, 1 Cu at 2.37 Å and 4 O at 2.60 to 2.74 Å. One Cu lies between the sites, with 4 O at 1.90 to 1.95 Å, 1 N at 2.37 Å and 2 Hf at 2.50 to 2.59 Å. Those two atoms are 2.37 Å apart. Its largest moments, in μB, are 0.65 on Cu."}}, {"method": "HSE06", "charge": 0, "stable_for_fermi_levels_eV": [2.2, 5.21], "net_spin_μB": 0, "structure": "One N lies on a 4-fold site of O, with 1 Cu at 1.93 Å, 4 Hf at 2.15 to 2.27 Å and 4 O at 2.59 to 2.73 Å. One Cu lies between the sites, with 3 O at 1.90 to 2.41 Å, 1 N at 1.93 Å and 5 Hf at 2.57 to 2.83 Å. Those two atoms are 1.93 Å apart.", "energy_eV": {"HSE06": -6437.302}, "of_which_Kumagai_Oba_correction_eV": 0, "nearest_atoms": ["N -0.76 -0.44 0.39", "Cu 0.76 0.44 -0.39", "O 1.56 1.73 -1.54", "O 2.09 -1.03 -0.59", "Hf -2.33 -1.55 1.36", "Hf -0.23 1.01 1.91", "Hf -1.93 0.56 -1.20", "Hf 0.23 -2.11 -0.80", "O -0.34 -0.59 -2.26", "O 1.00 2.50 1.12", "O -3.15 -0.92 -0.51", "O -1.37 2.14 0.21", "O 1.56 -0.09 2.10", "Hf 3.31 0.56 -1.28", "O -1.26 -0.53 3.07", "O -1.30 -3.19 0.19", "Hf 0.24 3.20 -0.76", "O 1.04 -2.71 1.08"], "next_state_found": {"method": "HSE06", "higher_by_eV": {"HSE06": 0.36}, "net_spin_μB": 0, "structure": "One Cu lies between the sites, with 3 O at 1.91 to 2.01 Å, 1 N at 2.12 Å and 4 Hf at 2.59 to 2.73 Å. One N lies on a 4-fold site of O, with 1 Cu at 2.12 Å, 4 Hf at 2.15 to 2.22 Å and 5 O at 2.60 to 2.78 Å. Those two atoms are 2.12 Å apart."}}, {"method": "HSE06", "charge": -1, "stable_for_fermi_levels_eV": null, "net_spin_μB": 1, "structure": "One Cu lies between the sites, with 3 O at 1.97 to 2.24 Å, 1 N at 2.11 Å and 6 Hf at 2.63 to 2.82 Å. One N lies on a 4-fold site of O, with 1 Cu at 2.11 Å, 4 Hf at 2.14 to 2.22 Å and 5 O at 2.61 to 2.76 Å. Those two atoms are 2.11 Å apart. Its largest moments, in μB, are 0.26 on Cu, 0.16 on Hf and 0.10 on Hf.", "energy_eV": {"HSE06": -6431.809}, "of_which_Kumagai_Oba_correction_eV": -0.064}, {"method": "HSE06", "charge": -2, "stable_for_fermi_levels_eV": [5.21, 5.69], "net_spin_μB": 0, "structure": "One O lies between the sites, with 4 Hf at 2.09 to 2.51 Å and 3 O at 2.37 to 2.58 Å. One N lies on a 4-fold site of O, with 1 Cu at 2.00 Å, 4 Hf at 2.11 to 2.24 Å and 4 O at 2.57 to 2.72 Å. One Cu lies between the sites, with 2 O at 1.96 to 2.30 Å, 1 N at 2.00 Å and 5 Hf at 2.54 to 2.73 Å. A 3-fold site of O is empty, 1.08 Å from the O, 3.63 Å from the N and 1.73 Å from the Cu.", "energy_eV": {"HSE06": -6426.875}, "of_which_Kumagai_Oba_correction_eV": 0.005, "nearest_atoms": ["O 1.11 1.43 -1.14", "N -1.62 -1.49 1.32", "Cu -0.09 -0.60 0.39", "Hf -0.43 2.07 0.12", "O 1.22 -2.06 0.33", "Hf 2.31 -0.27 -0.38", "Hf -0.11 0.06 -2.46", "Hf -3.18 -2.53 2.29", "Hf -1.04 0.04 2.74", "Hf -2.73 -0.40 -0.27", "Hf -0.64 -3.12 0.15", "O -1.22 -1.62 -1.34", "O 1.11 1.31 -3.50", "O 3.56 1.12 -1.53", "Hf 2.61 2.51 -2.84", "O -1.68 1.13 -1.53", "O 1.57 -1.05 -2.18", "O -4.01 -1.88 0.42", "O 1.12 3.39 0.54", "O -2.23 1.14 1.14", "O -2.11 -1.51 4.00", "O -2.17 -4.20 1.13", "O 0.72 -1.07 3.02", "O 0.15 1.62 2.12", "O 1.56 4.12 -2.18", "O 2.97 1.11 1.10"], "next_state_found": {"method": "HSE06", "higher_by_eV": {"HSE06": 0.16}, "net_spin_μB": 0, "structure": "One Cu lies between the sites, with 1 N at 1.93 Å, 3 O at 2.02 to 2.41 Å and 5 Hf at 2.55 to 2.81 Å. One N lies on a 3-fold site of O, with 1 Cu at 1.93 Å, 3 Hf at 2.08 to 2.12 Å and 2 O at 2.59 to 2.66 Å. Those two atoms are 1.93 Å apart."}}, {"method": "HSE06", "charge": -3, "stable_for_fermi_levels_eV": null, "net_spin_μB": 1, "structure": "One O lies between the sites, with 4 Hf at 2.10 to 2.46 Å and 3 O at 2.36 to 2.56 Å. One N lies on a 4-fold site of O, with 1 Cu at 2.01 Å, 4 Hf at 2.11 to 2.21 Å and 3 O at 2.57 to 2.72 Å. One Cu lies between the sites, with 2 O at 1.99 to 2.45 Å, 1 N at 2.01 Å and 5 Hf at 2.46 to 2.75 Å. A 3-fold site of O is empty, 1.12 Å from the O, 3.62 Å from the N and 1.72 Å from the Cu. Its largest moments, in μB, are 0.26 on Hf, 0.15 on Hf and 0.13 on Cu.", "energy_eV": {"HSE06": -6421.134}, "of_which_Kumagai_Oba_correction_eV": 0.256}, {"method": "HSE06", "charge": -4, "stable_for_fermi_levels_eV": null, "net_spin_μB": 0, "structure": "One O lies between the sites, with 4 Hf at 2.11 to 2.42 Å and 3 O at 2.35 to 2.55 Å. One N lies on a 4-fold site of O, with 1 Cu at 2.01 Å, 4 Hf at 2.11 to 2.21 Å and 2 O at 2.58 to 2.70 Å. One Cu lies between the sites, with 1 N at 2.01 Å, 2 O at 2.04 to 2.57 Å and 5 Hf at 2.40 to 2.75 Å. A 3-fold site of O is empty, 1.14 Å from the O, 3.60 Å from the N and 1.71 Å from the Cu.", "energy_eV": {"HSE06": -6415.229}, "of_which_Kumagai_Oba_correction_eV": 0.679}], "search": {"charges_tried": [-4, -3, -2, -1, 0, 1, 2, 3, 4, 5, 6, 7, 8], "r2SCAN_relaxations_in_the_small_cell": 901, "r2SCAN_relaxations_in_the_main_cell": 126, "HSE06_relaxations": 74}, "host_crystal": {"lattice": "relaxed in r²SCAN", "primitive_cell_Å": ["5.1140 0.0000 -0.0063", "0.0000 5.1815 0.0000", "-0.8642 0.0000 5.2243"], "atoms_Å": ["Hf 0.8923 0.2168 1.5230", "Hf 3.3574 4.9648 3.6950", "Hf 3.7896 2.8075 1.0828", "Hf 0.4602 2.3740 4.1351", "O -0.1845 3.8465 2.7241", "O 4.4343 1.3350 2.4938", "O 4.0022 1.2557 5.1060", "O 0.2476 3.9258 0.1120", "O 1.6318 0.8613 3.4243", "O 2.6180 4.3202 1.7937", "O 2.1859 3.4521 4.4058", "O 2.0639 1.7294 0.8121"], "static_permittivity_in_r2SCAN_xx_yy_zz": [19.8, 18.3, 15.0], "supercells": {"small": {"atoms": 96, "nearest_image_Å": 10.6}, "main": {"atoms": 144, "nearest_image_Å": 12.4, "matrix": [[-1, 2, -1], [1, 2, 1], [2, -1, -1]], "k_point": [0.23, -0.23, -0.208]}, "large": {"atoms": 288, "nearest_image_Å": 15.9}}}, "notes_on_the_results": {"notes_with_values_in_HSE06_unless_they_name_another_method": ["N_O–Cu_i(+6) has another spin within 0.1 eV, so its spin is undecided.", "N_O–Cu_i(+6) has more of the host's atoms off their sites than at 0, so its further carriers may be held by the rearranged host as much as by the defect.", "N_O–Cu_i(+6) has a charge correction of 4.0 eV, so its energy is less sure.", "N_O–Cu_i(+6) fits a point charge poorly, so its correction may be off by 0.3 eV, by a rough estimate.", "N_O–Cu_i(+5) has a charge correction of 2.8 eV, so its energy is less sure.", "N_O–Cu_i(+5) fits a point charge poorly, so its correction may be off by 0.2 eV, by a rough estimate.", "N_O–Cu_i(+4) has another spin within 0.1 eV, so its spin is undecided.", "N_O–Cu_i(-2) has more of the host's atoms off their sites than at 0, so its further carriers may be held by the rearranged host as much as by the defect.", "N_O(+6) has more of the host's atoms off their sites than at -1, so its further carriers may be held by the rearranged host as much as by the defect.", "N_O(+6) has a charge correction of 3.3 eV, so its energy is less sure.", "N_O(+6) fits a point charge poorly, so its correction may be off by 0.2 eV, by a rough estimate.", "N_O(+5) fits a point charge poorly, so its correction may be off by 0.2 eV, by a rough estimate.", "N_O(+3) has more of the host's atoms off their sites than at -1, so its further carriers may be held by the rearranged host as much as by the defect.", "In HSE06 the host traps a hole by itself, 0.10 eV from the band's edge, so a further one that a defect holds no more than 0.05 eV deeper isn't counted."]}, "run_times": ["search of many r²SCAN relaxations, four at a time, in the small cell, 16 runs (96 to 97 atoms): 2,352 to 6,689 s each on 16 vCPUs (AMD EPYC).", "r²SCAN relaxation, in the main cell, 127 runs: 79 to 927 s each on 8 vCPUs (AMD EPYC, Intel Xeon).", "HSE06 band edges, in the primitive cell (12 atoms): 17 s on 32 vCPUs (AMD EPYC).", "r²SCAN band edges, in the primitive cell, 2 runs (12 atoms): 8 to 42 s each on 32 vCPUs (AMD EPYC).", "HSE06 relaxation, in the main cell, 75 runs: 7 to 33 s each on one H100.", "r²SCAN relaxation, in the large cell: 94 s on 32 vCPUs (AMD EPYC).", "r²SCAN relaxation, in the large cell, 9 runs: 8 to 18 s each on one H100.", "PBE0 relaxation, in the main cell, 10 runs: 7 to 17 s each on one H100.", "PBE0 band edges, in the primitive cell (12 atoms): 15 s on 32 vCPUs (AMD EPYC)."]}